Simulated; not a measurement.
{"formula": "KLiSnSe2", "space_group": "C2/m", "property": "refractive index and optical absorption", "method": {"name": "r²SCAN+rVV10 by independent particles, moved to HSE06's gap, without excitons, local fields, phonons or spin–orbit coupling", "program": "dft", "known_error": "In our tests on 54 crystals with direct gaps over 1.2 eV, it missed the refractive index measured below the gap by 3% on average, while Abbe numbers were about a quarter too high, and absorption near the edge was often only half the measured."}, "notes": ["Local fields would lower the index and the absorption most for light polarised perpendicular to its layers. In our tests on four layered semiconductors, that index less the one within the layers was 0.2 to 0.6 too high, so a large birefringence may be half the real one, and a small one many times too small or of the wrong sign.", "The onsets share the error of HSE06's gap. In our tests on 150 semiconductors to which it gave 1 to 4 eV, HSE06 missed the measured gap by 0.3 eV on average, and was up to about 1 eV too narrow in ionic ones.", "Coordinates of k are in the reciprocal axes of the conventional cell.", "The remaining notes are on the crystal's structure and ground state.", "The gap in r²SCAN+rVV10 is typically 20 to 30% too narrow, by our tests."], "caution": "Some of these results are doubtful; see the notes after them.", "values": {"refractive_index_at_long_wavelengths": 2.41, "electronic_permittivity": 5.82, "refractive_index_at_589_nm": 2.71, "refractive_index_at_589_nm_by_polarisation": {"at 8° from a": 2.47, "along b": 2.67, "nearly perpendicular to the ab plane": 2.95}, "birefringence_at_long_wavelengths": 0.31, "birefringence_at_589_nm": 0.48, "abbe_number": null, "onset_of_direct_absorption_at_1_per_μm_eV": 2.0, "onset_above_band_gap_eV": 0.39, "onset_of_direct_absorption_at_10_per_μm_eV": 2.8, "direct_absorption_at_589_nm_per_μm": 1.3, "efficiency_of_an_ideal_solar_cell_0.5_μm_thick_by_direct_absorption_percent": 16.6}, "structure": {"cell": {"a": 15.372, "b": 4.121, "c": 9.262, "beta": 105.33}, "sites": [["K", "4i", 0.1438, 0, 0.2571], ["Li", "4i", 0.2005, 0, 0.9087], ["Sn", "4i", 0.4386, 0, 0.3165], ["Se", "4i", 0.1639, 0, 0.6219], ["Se", "4i", 0.37, 0, 1.0218]], "relaxed_in": "r²SCAN+rVV10", "starting_structure": "a calculated one from the Alexandria database"}, "ground_state": {"method": "r²SCAN+rVV10", "program": "dft", "energy_above_hull_meV_per_atom": 48, "magnetic_order": "none"}, "notes_on_the_results": {"notes": ["Every transition is moved up by 0.34 eV, which makes the least direct gap 1.90 eV, as in HSE06. The band gap in HSE06 is 1.62 eV, and without phonons nothing is absorbed between the two.", "The transition across r²SCAN+rVV10's least direct gap, at the zone-boundary point k = (1, 0, 0), is weak: its Kane energy 2|p|²/m is 0.80 eV, as a mean over polarisations. The first transition at that point whose mean Kane energy is 1 eV or more lies 0.77 eV higher.", "Some polarisation reaches 1 per μm at 1.91 eV, and at 2.36 eV all of them do, a spread of 0.46 eV. The first polarisation lies nearly perpendicular to the bc plane and the last at 9° from c, 85° apart.", "Up to 9 eV, the mean ε₂, smoothed by 0.1 eV, has peaks of 7.7 at 3.7 eV, 7.4 at 4.2 eV and 7.0 at 5.9 eV.", "Light of 589 nm lies above the direct gap, so the index there is the real part of a complex one, which we haven't tested and which can change fast with the wavelength. The mean index rises by 0.3162 from 656 to 486 nm, for an Abbe number of 5.4, which doesn't count, since the crystal absorbs at or near those wavelengths.", "Sunlight (AM1.5G) offers 24.9 mA/cm² above the band gap of 1.62 eV, of which a film 500 nm thick on a mirror, with no reflection at its front, absorbs 13.8 by direct transitions. With only the radiative loss of a perfect absorber with that gap, a film's efficiency would be 16.6%.", "The remaining notes are on the crystal's structure and ground state.", "The crystal's relaxation moved far from the starting structure."]}, "run_times": {"this_property": ["HSE06 single point with band energies (10 atoms, 60 k-points, bands at 3 k-points): 30 s on 16 vCPUs (Intel Xeon).", "r²SCAN+rVV10 single point with independent-particle optics (10 atoms, 60 k-points, 109 bands, k·p interpolation between the k-points): 48 s on 4 vCPUs (Intel Xeon).", "r²SCAN+rVV10 single point with independent-particle optics (10 atoms, 60 k-points, 1 k-point for the optics, 19 empty bands): 34 s on 4 vCPUs (Intel Xeon).", "Together these used 13 vCPU-minutes."]}}